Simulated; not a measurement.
{"material": "amorphous Ta₉₄Hf₆ oxide", "nominal_atomic_percent": {"Hf": 1.73, "O": 71.18, "Ta": 27.09}, "how_its_cells_were_made": "The learned potential PET-MAD-S 1.6 cooled 6 melts of about 98 atoms (starting temperature 4200 to 4500 K) at 92 to 99 K/ps, with its pressure corrected to DFT's, to 45% of their starting temperature, and then to 300 K in a few ps. VASP, in r²SCAN+rVV10 without spin, then relaxed each glass's atoms and volume at 0 K. Springs kept the hot anions from pairing. So fast a quench leaves more disorder than a real glass has, and the composition may really crystallise or unmix.", "cell": "Number 3 of 6. One cell's values scatter about the glass's.", "atoms_in_the_cell": {"Hf": 2, "O": 69, "Ta": 26}, "structure": {"method": "A learned potential's quench, last relaxed in r²SCAN+rVV10 by our DFT code.", "cubic_cell_side_angstrom": 11.022, "positions_angstrom": {"Hf": [[5.14, 3.34, 1.03], [10.46, 9.6, 1.13]], "O": [[0.02, 9.13, 3.17], [2.69, 7.18, 8.32], [3.89, 7.97, 0.79], [5.72, 9.54, 10.7], [1.84, 0.07, 4.25], [5.75, 1.78, 2.31], [7.41, 5.58, 5.55], [10.92, 5.81, 10.01], [8.5, 2.22, 1.88], [4.65, 3.98, 2.91], [7.61, 10.93, 4.52], [0.44, 5.22, 4.28], [0.41, 6.29, 7.73], [5.66, 2.68, 10.1], [5.62, 3.63, 5.64], [8.56, 6.32, 7.7], [10.96, 2.1, 3.79], [4.27, 9.92, 8.77], [9.37, 0.0, 2.58], [4.71, 0.74, 4.67], [3.89, 3.21, 7.94], [3.01, 0.87, 6.88], [4.22, 6.89, 5.85], [2.85, 0.41, 10.0], [9.42, 0.34, 8.03], [6.25, 7.99, 2.73], [6.79, 10.57, 1.78], [0.8, 0.14, 1.73], [0.16, 7.99, 0.19], [8.56, 4.92, 9.74], [9.68, 4.36, 6.52], [8.79, 9.05, 7.01], [9.55, 7.36, 4.87], [2.64, 9.46, 6.67], [0.66, 1.86, 10.72], [2.1, 6.51, 10.8], [7.77, 10.08, 9.55], [3.38, 10.65, 1.31], [8.83, 2.12, 10.21], [7.22, 3.33, 7.61], [9.03, 7.82, 9.54], [0.9, 0.65, 8.31], [5.87, 5.41, 8.94], [10.18, 10.79, 5.31], [0.76, 2.76, 6.26], [6.53, 7.91, 8.25], [2.17, 9.08, 9.93], [6.7, 10.79, 7.16], [4.39, 5.11, 0.48], [10.27, 10.57, 10.35], [8.94, 3.92, 4.2], [1.79, 4.84, 1.54], [7.03, 2.38, 4.2], [6.85, 7.16, 0.01], [6.99, 4.22, 0.91], [1.55, 7.1, 2.36], [10.65, 3.3, 8.68], [6.63, 8.14, 5.34], [3.16, 2.76, 4.81], [8.65, 1.93, 6.06], [4.11, 6.53, 3.13], [0.41, 9.02, 8.37], [10.13, 6.54, 2.31], [2.44, 4.82, 6.51], [1.4, 7.47, 5.26], [10.19, 4.35, 0.97], [8.68, 8.75, 1.26], [3.24, 2.45, 1.05], [4.04, 9.2, 4.32]], "Ta": [[10.04, 5.06, 8.29], [2.58, 2.84, 6.52], [10.44, 1.52, 9.34], [1.09, 7.33, 9.42], [7.53, 0.89, 2.85], [5.62, 3.6, 8.53], [10.65, 3.71, 4.87], [3.8, 9.58, 10.88], [6.21, 9.71, 8.62], [7.41, 6.5, 9.41], [3.28, 10.73, 5.28], [0.21, 7.29, 3.72], [2.15, 1.08, 0.62], [10.97, 0.23, 3.67], [5.05, 7.68, 4.28], [8.47, 0.1, 6.2], [9.52, 9.46, 8.83], [8.63, 3.48, 0.5], [2.18, 10.34, 8.33], [2.49, 6.65, 6.54], [6.87, 8.76, 1.19], [7.61, 3.64, 5.65], [0.33, 5.93, 0.97], [8.15, 7.28, 6.02], [3.25, 6.18, 1.44], [5.06, 2.62, 4.09]]}}, "density": {"method": "The volume that VASP's r²SCAN+rVV10 gave after the learned potential's quench.", "known_error": "It was 4% from the measured density (root mean square) in 45 oxide glasses and dense films.", "g_per_cm3": 7.65}, "thermal_conductivity": {"method": "Calculated by the harmonic theory of Allen and Feldman, in r²SCAN+rVV10 without spin, by our plane-wave PAW DFT code. That relaxed the cell's atoms again at its volume, to 0.003 eV/Å, and found its force constants by perturbation theory, at 500 eV and Γ. They were interpolated to 4×4×4 wavevectors, with the long-ranged forces of the Born charges. A mode's diffusivity sums its couplings to the others by the heat flux, and we gave that sum's delta function a Gaussian's standard deviation of 1.2 meV, which is four spacings of the lower half of the modes. The modes have Bose–Einstein statistics, and the structure is frozen at every temperature. Anharmonicity, the long free paths of sound waves, any electrons' heat and a film's interfaces are left out.", "known_error": "It usually reads low, and it failed its check on films. For about 55 bulk oxide glasses at room temperature, it gave a median 0.8 of the measured value, and 0.65 to 1.1 for eight in ten. About a quarter of those were measured as diffusivities, which we multiplied by our own heat capacities. For 19 oxide and nitride films the median was 0.8 too, but that range was 0.5 to 1.6, and it predicted the changes between one laboratory's films no better than assuming none. In–Zn and In–Ga–Zn oxides read 0.45 to 0.75, and no oxide of Hf or Zr could be checked. Other temperatures are nearly unchecked, and the cold values can be much lower still, as Si₃N₄'s was at 100 K.", "cautions": ["Some of these results are doubtful; see the notes after them."], "at_300_k_w_per_m_k": 0.661, "along_x_y_and_z_at_300_k_w_per_m_k": [0.658, 0.68, 0.645], "by_temperature_w_per_m_k": {"100 K": 0.348, "150 K": 0.467, "200 K": 0.551, "250 K": 0.614, "300 K": 0.661, "400 K": 0.723, "500 K": 0.76, "600 K": 0.783}, "notes_on_the_results": {"cautions": ["In this cell, some interpolated modes away from Γ are imaginary, and are left out."]}}, "dielectric_response": {"method": "Perturbation theory in r²SCAN+rVV10 by our DFT code, on a shifted 2×2×2 mesh, with the ions' part from the harmonic modes at Γ. One soft mode can dominate that part in a cell.", "known_error": "These weren't themselves checked against measurements. In 356 oxide cells both constants were a median 2% above those of a method in VASP, whose static constant erred by about 25% against measured oxides. That one was 1.6 to 1.8 times too high for five of nine films with much La or Zr, and only 0.4 to 0.6 of the four highest measured constants, those of Nb₂O₅, SrTa₂O₆, LaLuO₃ and a bismuth borate.", "electronic_dielectric_constant": 4.31, "static_dielectric_constant": 18.0, "mean_born_charges_e": {"Hf": 5.76, "O": -2.49, "Ta": 6.17}}, "run_times": ["r²SCAN+rVV10 relaxation, perturbation theory with a field and Allen–Feldman sums in our DFT code (97 atoms): 610 s on 16 vCPUs (AMD EPYC)."]}